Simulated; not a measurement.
{"formula": "Ca2W3O8", "space_group": "Cm", "property": "Bader charges", "method": {"name": "r²SCAN+U (U = 3 eV on W), with Bader's analysis of the density", "program": "our DFT code", "known_error": "In our tests on over 100 crystals, our DFT code's and VASP's mean charges of an element differed by 0.01 e in the median, and by about 0.3 e at most, in perchlorates, where our DFT code's match a calculation with all the electrons."}, "notes": ["Sites are numbered by element in the order of the structure's list, and are given only where an element's atoms differ by 0.05 e or more.", "A Bader charge is not an oxidation state: in a salt it's usually smaller, and in an alloy it also counts how the atoms share the space.", "Our own script averages the atoms' charges, and gives any maximum of the density on a bond between two like atoms of a non-metal or metalloid to those atoms.", "The values leave out spin–orbit coupling.", "The remaining notes are on the crystal's structure and ground state.", "In our tests on oxides, the gap in r²SCAN with a U missed measured ones by 0.5 eV on average, and was about as often too wide as too narrow.", "A U works against bonds between atoms of Mo or W, and favours moments in their place: in our tests with r²SCAN, it removed the pairs of MoO₂'s measured structure, and took the real La₂Mo₂O₇ from 9 to 67 meV per atom above the hull. This crystal has such bonds, so its energy above the hull is probably too high."], "caution": "The crystal's structure or ground state is in some doubt; see the notes after the results.", "structure": {"cell": {"a": 11.528, "b": 5.834, "c": 5.065, "beta": 105.64}, "sites": [["Ca", "2a", 0, 0, 0], ["Ca", "2a", 0.4416, 0, 0.3269], ["W", "2a", 0.714, 0, 0.0996], ["W", "4b", 0.2142, 0.2694, 0.6687], ["O", "2a", 0.1162, 0, 0.7185], ["O", "2a", 0.3082, 0, 0.5777], ["O", "2a", 0.5797, 0, 0.7378], ["O", "2a", 0.8195, 0, 0.5308], ["O", "4b", 0.117, 0.2771, 0.2647], ["O", "4b", 0.3333, 0.2698, 0.0352]], "relaxed_in": "r²SCAN+U (U = 3 eV on W)", "starting_structure": "a calculated one from the Open Quantum Materials Database"}, "values": {"mean_charges_e": {"Ca": 1.63, "W": 2.3, "O": -1.27}, "charges_of_unlike_sites_e": {"W1": 2.23, "W2": 2.33, "O1": -1.27, "O2": -1.26, "O3": -1.21, "O4": -1.26, "O5": -1.32, "O6": -1.25}, "mean_basin_volumes_Å3": {"Ca": 12.3, "W": 10.4, "O": 13.5}}, "ground_state": {"method": "r²SCAN+U", "program": "our DFT code", "energy_above_hull_meV_per_atom": 170, "magnetic_order": "none"}, "notes_on_the_results": {"notes": ["The remaining notes are on the crystal's structure and ground state.", "The lowest calculated mixture of competing phases rests on the fitted energy of W, with which that metal's compounds are usually off by 0.1 eV for each of its atoms, and seldom by over 0.3. Alloys and other metal-rich compounds of W are left out in r²SCAN+U, and one of them might lower the mixture."]}, "run_times": {"this_property": ["Our DFT code, r²SCAN+U single point with Bader charges (13 atoms, 256 k-points): 59 s on 4 vCPUs (AMD EPYC)."]}}